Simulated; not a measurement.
{"formula": "CaLaAuTe3", "space_group": "Cmcm", "property": "band gap", "method": {"name": "HSE06, without phonons or spin–orbit coupling, but for the values that name the coupling", "program": "dft", "known_error": "In our tests on 150 semiconductors to which it gave 1 to 4 eV, HSE06 missed the measured gap by 0.3 eV on average, and was up to about 1 eV too narrow in ionic ones."}, "notes": ["HSE06's band edges were sought on its k-mesh, at points where the ground state's bands lie at or near their edges, and where its own levels pointed to a narrower gap. So a place that symmetry doesn't fix is usually taken from those bands, and is only rough.", "The change that spin–orbit coupling makes to the gap is from HSE06 made self-consistent with it.", "In our tests on 16 gaps under 4 eV, HSE06 with the coupling was 0.2 eV narrower than measured on average, and it can be 1 eV narrower in an ionic crystal.", "Coordinates of k are in the reciprocal axes of the conventional cell."], "values": {"band_gap_eV": 1.27, "gap_type": "indirect", "valence_top_at": "Γ", "conduction_bottom_at": "near k = (0, 0.67, 0)", "least_direct_gap_eV": 1.42, "least_direct_gap_at": "Γ", "band_gap_with_spin_orbit_eV": 1.09, "least_direct_gap_with_spin_orbit_eV": 1.23}, "structure": {"cell": {"a": 4.347, "b": 14.545, "c": 11.681}, "sites": [["Ca", "4c", 0, 0.234, 0.25], ["La", "4a", 0, 0, 0], ["Au", "4c", 0, 0.5282, 0.25], ["Te", "4c", 0, 0.9031, 0.25], ["Te", "8f", 0, 0.348, 0.571]], "relaxed_in": "r²SCAN+rVV10", "starting_structure": "a calculated one from the Alexandria database"}, "ground_state": {"method": "r²SCAN+rVV10", "program": "dft", "energy_above_hull_meV_per_atom": 86, "band_gap_eV": 1.02, "band_gap_with_spin_orbit_eV": 0.86, "magnetic_order": "none"}, "notes_on_the_results": {"notes": ["At their nearest, the two edges' k-points lie 0.29 Å⁻¹ apart."]}, "run_times": {"this_property": ["HSE06 single point with band energies, 2 runs (12 atoms): 18 s (12 k-points, bands at 1 k-point) and 47 s (48 k-points, bands at 2 k-points) on 16 vCPUs (AMD EPYC).", "HSE06+SOC single point with band energies (12 atoms, 12 k-points, bands at 1 k-point): 84 s on 32 vCPUs (AMD EPYC).", "Together these used 62 vCPU-minutes."]}}